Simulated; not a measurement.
{"reaction": "Hf(MeCp)(OMe)3 → Hf(MeCp)(OMe)2 + OMe", "what": "Loss of OMe from trimethoxo(methylcyclopentadienyl)hafnium as a radical, in the gas", "ligands": {"MeCp": "methylcyclopentadienyl", "OMe": "methoxo"}, "about": "Each species is calculated as one uncharged molecule in vacuum, in its lowest form found, whatever its form in a real solid, liquid or vapour. Molecules are chosen to fill series, and some have never been made.", "series": ["Loss of OMe from M(MeCp)(OMe)3 as a radical, in the gas", "Loss of X from Hf(MeCp)X3 as a radical, in the gas", "Loss of OMe from Hf(OMe)3Z as a radical, in the gas"], "method": {"program": "The DFT code, in Gaussian basis sets, with all electrons and scalar relativity (X2C).", "structures": "Shapes, conformers and spins were searched with the learned potential OrbMol-v2. The lowest few of each spin were then relaxed in PBE0-D3(BJ), which also gave the harmonic vibrations. That used x2c-TZVPPall on C and H, and the energies' basis on other atoms.", "energies": "Single points on those structures, each with a search for lower electronic states, in x2c-TZVPPall (quadruple zeta from K on) with added diffuse functions, and with no counterpoise correction. Open shells are unrestricted, and so is a singlet where that lowers it. Each species has the spin that is lowest in ωB97M-V, which is the main method. ωB97M(2) is a double hybrid. Its second-order term can fail badly for a partly filled d shell, above all in the first row.", "CCSD(T)": "On restricted Hartree–Fock orbitals, in x2c-TZVPPall, plus MP2's change on going to x2c-QZVPPall with added diffuse functions. Hf to Hg instead have cc-pwCVTZ-PP and cc-pwCVQZ-PP, with core potentials. The valence is correlated, with any shells just under it, and the rest is frozen. It isn't extrapolated to a complete basis.", "thermal_terms": "An ideal gas at 1 bar, of rigid rotors with PBE0-D3(BJ)'s unscaled harmonic vibrations. The entropy of modes under about 100 cm⁻¹ is damped by Grimme's formula. Only one conformer counts, so entropies and free energies of floppy molecules are rough. All the methods share these terms, and the spin–orbit shift.", "charges_and_bond_orders": "Intrinsic charges and spin populations come from the DFT code's own form of intrinsic atomic orbitals, and bond orders are Wiberg–Mayer indices in similar orbitals.", "spin_orbit_coupling": "Its shift is that of self-consistent two-component PBE0, in a triple-zeta basis with spin–orbit core potentials on heavy atoms. A light degenerate radical has its first-order lowering instead, and a free F, Cl or Br atom has its hydride's shift plus that lowering (an atom's from the DFT code's built-in PBE atom)."}, "check_against_measurements": "This reaction counts as unchecked, as the check had too few cases like it. On 30 measured transition metals' bond enthalpies (nearly all to F, Cl or methyl, and none of them to Zr or Hf), ωB97M-V is off by a mean of 18 kJ/mol (4.8%), and passes the marks that were set beforehand.", "check_of_the_search": "Of 139 random reactions that were searched again, with 2.5 times the effort and other random starts, 0 of 263 species and 2 of 32 saddles came out over 4 kJ/mol lower. The largest fall in a barrier was 41 kJ/mol (13%). The reaction enthalpies moved by a mean of 0.1 kJ/mol (0.04%). That leaves out 1 whose repeat hadn't ended.", "products_less_reactants": {"enthalpy_at_298_K_kJ_per_mol": {"ωB97M-V": 463.7, "PBE0-D3(BJ)": 442.5, "r²SCAN-D4": 442.5, "ωB97M(2)": 467.6, "CCSD(T)": 476.3}, "agreement": "The 5 values agree on its sign. They span 34 kJ/mol, or 7% of ωB97M-V's.", "its_parts_kJ_per_mol": {"ωB97M-V electronic energy": 477.6, "spin–orbit shift": -0.8, "PBE0-D3(BJ) zero-point energy": -14.5, "heating to 298 K": 1.4}, "PBE0-D3(BJ)_entropy_at_298_K_J_per_mol_K": 181, "ωB97M-V_Gibbs_energy_at_1_bar_kJ_per_mol": {"298 K": 410, "500 K": 371, "700 K": 333}, "D3(BJ)_dispersion's_part_of_PBE0's_value_kJ_per_mol": 13.0}, "the_broken_bond_in_PBE0-D3(BJ)": {"ligand": "OMe", "distances_Å": {"Hf–O": 1.927}, "bond_order": 0.97, "relaxed_force_constant_N_per_m": 345, "ligand's_intrinsic_charge_e": -0.37, "ligand's_Bader_charge_e": -0.67, "electronic_energy_to_part_the_unrelaxed_fragments_kJ_per_mol": 492, "their_relaxation_afterwards_kJ_per_mol": {"the rest": -32, "the ligand": -4}}, "ceilings_on_the_rate": {"method": "A rough ceiling, as no path was searched: the equilibrium constant, times the rate at which the two products would rejoin if every collision of hard spheres 5 Å across did so, and at most kT/h. A barrier to rejoining, a change of spin or the need to line up makes the real rate lower, perhaps by powers of ten. It's the forward rate alone, in the high-pressure limit, so a small molecule at a reactor's pressure can be far slower, and a surface far faster. The rates aren't checked against measurements, and an error of 10 kJ/mol changes one 8-fold at 300 °C. The methods share their entropies, whose error can be tenfold too, and isn't in the spread.", "200 °C": {"log10_of_the_rate_per_s": {"ωB97M-V": -31.7, "PBE0-D3(BJ)": -29.4, "r²SCAN-D4": -29.4, "ωB97M(2)": -32.1, "CCSD(T)": -33.1}, "spread_across_methods_in_powers_of_ten": 3.7, "in_ωB97M-V": {"set_by": "the products' parting", "ΔH_kJ_per_mol": 462, "log10_of_the_prefactor_of_exp(−ΔH/RT)_per_s": 19.4}}, "300 °C": {"log10_of_the_rate_per_s": {"ωB97M-V": -22.7, "PBE0-D3(BJ)": -20.8, "r²SCAN-D4": -20.8, "ωB97M(2)": -23.1, "CCSD(T)": -23.9}, "spread_across_methods_in_powers_of_ten": 3.1, "in_ωB97M-V": {"set_by": "the products' parting", "ΔH_kJ_per_mol": 462, "log10_of_the_prefactor_of_exp(−ΔH/RT)_per_s": 19.3}}, "400 °C": {"log10_of_the_rate_per_s": {"ωB97M-V": -16.5, "PBE0-D3(BJ)": -14.8, "r²SCAN-D4": -14.8, "ωB97M(2)": -16.8, "CCSD(T)": -17.4}, "spread_across_methods_in_powers_of_ten": 2.6, "in_ωB97M-V": {"set_by": "the products' parting", "ΔH_kJ_per_mol": 461, "log10_of_the_prefactor_of_exp(−ΔH/RT)_per_s": 19.3}}}, "species": [{"species": "Hf(MeCp)(OMe)3", "name": "trimethoxo(methylcyclopentadienyl)hafnium", "formula": "C9H16HfO3", "spin": "singlet", "starts_relaxed": {"by the learned potential": 32, "by DFT, until clearly higher": 3}, "in_PBE0-D3(BJ)": {"bonds_to_the_centre": [{"ligand": "MeCp", "count": 1, "binds": "by 5 of its 5 possible donor atoms", "distances_Å": {"Hf–C": [2.51, 2.512, 2.521, 2.521, 2.534]}, "sum_of_those_bonds'_orders": 1.03, "ligand's_intrinsic_charge_e": -0.38}, {"ligand": "OMe", "count": 3, "distances_Å": {"Hf–O": 1.926}, "bond_order": 0.97, "relaxed_force_constant_N_per_m": 349, "ligand's_intrinsic_charge_e": -0.37}], "angles_degrees": {"MeCp–Hf–O": [113, 115], "O–Hf–O": [105]}, "centre's_charge_e": {"intrinsic": 1.49, "Bader": 2.56}, "dipole_moment_D": 1.28, "highest_filled_level_eV": -6.66, "orbital_gap_eV": 6.44, "zero_point_energy_kJ_per_mol": 619.2, "entropy_at_298_K_J_per_mol_K": 580, "strongest_harmonic_infrared_bands_[cm⁻¹,km/mol]": [[480, 149], [1221, 1235], [1261, 163], [2986, 286], [3058, 170]], "atoms_Å": "Hf 0.000 0.000 0.000; C 0.767 1.536 -1.834; C 0.118 2.368 -0.894; C -1.120 3.166 -1.123; C 0.885 2.330 0.292; C 2.018 1.509 0.072; C 1.944 1.018 -1.241; H 0.422 1.337 -2.838; H -0.870 4.155 -1.516; H -1.779 2.680 -1.843; H -1.677 3.308 -0.197; H 0.647 2.849 1.209; H 2.781 1.275 0.798; H 2.641 0.338 -1.707; C 1.172 -0.557 2.983; O 0.503 -0.552 1.775; H 0.470 -0.457 3.818; H 1.724 -1.494 3.119; H 1.892 0.270 3.050; C -3.266 0.468 0.109; O -1.903 0.252 0.070; H -3.644 0.391 1.135; H -3.522 1.465 -0.269; H -3.796 -0.270 -0.503; C 0.741 -2.319 -2.149; O 0.258 -1.561 -1.100; H 1.389 -1.727 -2.809; H 1.325 -3.169 -1.779; H -0.081 -2.715 -2.755"}}, {"species": "Hf(MeCp)(OMe)2", "name": "dimethoxo(methylcyclopentadienyl)hafnium", "formula": "C8H13HfO2", "spin": "doublet", "⟨S²⟩_in_ωB97M-V": 0.752, "starts_relaxed": {"by the learned potential": 32, "by DFT, until clearly higher": 2}, "in_PBE0-D3(BJ)": {"bonds_to_the_centre": [{"ligand": "MeCp", "count": 1, "binds": "by 5 of its 5 possible donor atoms", "distances_Å": {"Hf–C": [2.456, 2.472, 2.484, 2.524, 2.53]}, "sum_of_those_bonds'_orders": 1.17, "ligand's_intrinsic_charge_e": -0.41}, {"ligand": "OMe", "count": 2, "distances_Å": {"Hf–O": 1.91}, "bond_order": 1.05, "relaxed_force_constant_N_per_m": 408, "ligand's_intrinsic_charge_e": -0.34}], "angles_degrees": {"MeCp–Hf–O": [121, 126], "O–Hf–O": [113]}, "centre's_charge_e": {"intrinsic": 1.1, "Bader": 2.0}, "centre's_intrinsic_spin_population": 0.98, "dipole_moment_D": 0.44, "highest_filled_level_eV": -4.08, "orbital_gap_eV": 3.08, "zero_point_energy_kJ_per_mol": 509.2, "entropy_at_298_K_J_per_mol_K": 527, "strongest_harmonic_infrared_bands_[cm⁻¹,km/mol]": [[483, 98], [1224, 661], [1249, 262], [3002, 256], [3065, 85]], "atoms_Å": "Hf 0.000 0.000 0.000; C -0.001 2.520 -0.149; C -0.269 2.058 -1.448; C 0.586 2.255 -2.654; C -1.500 1.349 -1.400; C -2.008 1.438 -0.078; C -1.064 2.130 0.706; H 0.884 3.061 0.153; H 0.206 3.074 -3.270; H 1.611 2.498 -2.375; H 0.610 1.359 -3.278; H -1.999 0.901 -2.246; H -2.928 0.997 0.277; H -1.148 2.358 1.758; C -1.479 -2.523 1.512; O -0.818 -1.491 0.869; H -0.934 -2.831 2.411; H -2.488 -2.219 1.813; H -1.568 -3.395 0.855; C 3.111 -0.352 -0.999; O 1.815 -0.319 -0.514; H 3.400 -1.375 -1.265; H 3.816 0.014 -0.245; H 3.214 0.273 -1.893"}}, {"species": "OMe", "name": "methoxyl radical", "formula": "CH3O", "smiles": "C[O]", "spin": "doublet", "⟨S²⟩_in_ωB97M-V": 0.754}], "run_times": ["search over shapes, conformers and spins, with the learned potential OrbMol-v2, 3 runs (5 to 29 atoms): 16 to 278 s each on 4 vCPUs (AMD EPYC).", "PBE0-D3(BJ) relaxations and vibrations, in the DFT code, 2 runs (24 to 29 atoms): 662 to 675 s each on 16 vCPUs (AMD EPYC).", "single points in four functionals, with PBE0's charges and bond orders, in the DFT code, 2 runs (24 to 29 atoms): 184 to 310 s each on 16 vCPUs (AMD EPYC).", "PBE0-D3(BJ) relaxations and vibrations, in the DFT code (5 atoms): 26 s on 4 vCPUs (AMD EPYC).", "single points in four functionals, with PBE0's charges and bond orders, in the DFT code (5 atoms): 17 s on 4 vCPUs (AMD EPYC).", "PBE0 single points without and with spin–orbit coupling, in the DFT code (29 atoms): 34 s on 16 vCPUs (AMD EPYC).", "CCSD(T) in a triple-zeta basis, and MP2 in a quadruple-zeta one, in the DFT code, 2 runs (24 to 29 atoms): 79 to 103 s each on one H200.", "PBE0 single points without and with spin–orbit coupling, in the DFT code (24 atoms): 230 s on 8 vCPUs (AMD EPYC).", "PBE0 single points without and with spin–orbit coupling, in the DFT code (5 atoms): 7 s on 4 vCPUs (AMD EPYC).", "CCSD(T) in a triple-zeta basis, and MP2 in a quadruple-zeta one, in the DFT code (5 atoms): 16 s on 4 vCPUs (AMD EPYC).", "PBE0-D3(BJ) single points of the two unrelaxed fragments, in the DFT code (24 atoms): 48 s on 8 vCPUs (AMD EPYC)."]}